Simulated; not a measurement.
{"title": "Selective deposition: binding and first reactions of Mo(cht)(CO)₃ [tricarbonyl(cycloheptatriene)molybdenum] on amorphous WO₃ with 4.1 OH per nm² (a model of tungsten's native oxide)", "notation": "A star marks what is bound to the surface. ·H marks a molecule or ligand that has taken up a hydrogen. cht is cycloheptatriene and CO is carbonyl.", "series": [{"series": "Selective deposition: Mo(cht)(CO)₃ [tricarbonyl(cycloheptatriene)molybdenum] on each surface", "what_changes": "the surface"}, {"series": "Selective deposition: each precursor on amorphous WO₃ with 4.1 OH per nm² (a model of tungsten's native oxide)", "what_changes": "the precursor"}], "method": {"slab": "The slab is a free film of fixed area, which a learned potential quenched from the melt, gave three split water molecules on top, and annealed. r²SCAN+rVV10 then relaxed it, and found no lower form in three anneals of 2 ps from 700 K. Its lower part is held, and its back is bare. For this record DFT relaxed all but the 41 held atoms of the slab's 105 (W₂₄H₆O₇₅), in a periodic cell of 13.00 by 13.00 Å at 120° (1.46 nm²) that is 32.5 Å high.", "dft": "Plane-wave PAW DFT, with a cutoff of 540 eV (around which the plane waves fade out), the Γ point alone, Gaussian smearing of 0.01 eV and a dipole correction. Each gas is one molecule in a box, at the same cutoff. Structures were converged on r²SCAN+rVV10's own forces, to 0.03 eV/Å unless a doubt says otherwise, by our optimiser, in which a learned potential only chooses the next point. Each energy is then a single point with a search for lower electronic states, magnetic ones included. The values in HSE06-D3(BJ), optB88-vdW and rev-vdW-DF2 are such single points on r²SCAN+rVV10's structures, and not those methods' own minima or saddles. The values on a finer k-mesh are single points on the same structures. ωB97M-V was run only where r²SCAN+rVV10 gives the slab a gap of over 1.2 eV in all the states concerned.", "search_for_poses": "Poses of the whole molecule were proposed by the learned potential PET-MAD-S 1.6.0 and another learned potential, from 240 starts and by brief heating. DFT relaxed 7 of the lowest. The bound state is the lowest that stayed whole, of those and of the reactions' own starts, and a lower one may exist.", "search_for_reactions": "The sorts of reaction were chosen by rule, from the molecule's groups and the face's sites. Each was searched with the potential PET-MAD (PET-MAD-S 1.6, learned from r²SCAN without spin), with D3(BJ) added, from many docked starts at a few sites of each kind and from the lowest poses, by climbing from half-made bonds and by driving them. A second search with a learned potential proposed further paths. DFT followed the likeliest paths of the likeliest sorts, going by their tops and by how firmly their products are held. A product is its own path's, where one was joined, and a lower one may lie at another site. A saddle has a negative curvature in DFT, and was followed down on both sides unless its outcome says otherwise. No barrier was searched for between the gas, the bound state and a path's own start. A lower path, or another reaction altogether, may exist.", "warnings": "The optimiser's points go through the program's interface for dynamics, which can warn of a trajectory's energy whenever the search jumps to an unrelated structure. A real change of electronic state at a given structure shows against its single point, and is then listed as a doubt.", "states": "All of these are r²SCAN+rVV10's, unless a key names another method. An atom's number is its place in the cell, and a bonded neighbour is any atom within about 1.3 times the sum of the covalent radii, which at a saddle can be a mere contact. Energies count from the surface before the step, with any arriving gas far away. An imaginary wavenumber is from DFT's curvature along a direction that the optimiser's model gave, so its size is a lower limit. Atoms' moments are Hirshfeld's. A slab's gap and edges are those of the whole thin slab at its k-points, surface states and underside included, so they aren't the material's own. Where a molecule has no bound empty level, its LUMO is a state of its box. The dipole is the whole cell's, and is positive where its positive end is on top. Lists of vibrations hold the other atoms still, and so can give a smaller imaginary one. Positions are those of the molecule and the atoms that hold it, with the vacuum along +z."}, "known_errors": ["This method's transition states missed our check against measurements: r²SCAN+rVV10 put 18 of 19, mostly of small molecules on silicon and metals, lower against the gas than experiments do, and was off by 0.38 eV on average (76% of their mean size, or 3.7 decades in a rate at 250 °C), and rev-vdW-DF2 by 0.30 eV (59%). A second check judged r²SCAN+rVV10's mean errors by pass marks that we fixed beforehand. Its measurements are mostly of small molecules, and its desorptions mostly of weakly bound ones, near 200 K. The 55 free-energy barriers to desorption from metals were 22% off, mostly too high, which passes, but is no better than guessing one value for all (rev-vdW-DF2 was 30% off, mostly too low, and misses). Without Au and Ag r²SCAN+rVV10's error is 32%, which would miss. The 31 on bare oxides and graphite were 18% off, which passes (rev-vdW-DF2 was 29% off, and misses). The 20 prefactors of desorption were 1.5 decades off, mostly too high, which only just passes, but is no better than guessing one value for all. The 16 free-energy barriers to a first reaction on metals were 26% off, mostly too low, which misses (rev-vdW-DF2 was 26% off, mostly too low, and misses). The 14 free-energy barriers to a layer's decomposition on metals were 51% off, mostly too high, which misses, and is no better than guessing one value for all (rev-vdW-DF2 was 50% off, and misses). The worst was four times too high, in a perfect layer that left its fragments no free site, and 3 more layers gave no value. The 10 chances that a precursor reacts at a collision were 4.2 decades off, too high in 8, which misses, and is no better than guessing one value for all (rev-vdW-DF2 was 4.0 decades off, too high in 8, and misses). About half of those references are our estimates from the dose that saturates a face, whereas the calculation is for its best site. The 12 chances that H₂ or CH₄ reacts at a collision with a metal were 1.6 decades off, too high in 12, which passes (rev-vdW-DF2 was 1.0 decades off, too high in 10, and passes). The 43 full layers' densities were 27% off, which misses. On metals the outcome was right for 42 of 43 molecules that react on heating, and 18 of 27 that leave whole, which misses. Another 5 of its slowest cases hadn't ended. No rate was checked for a precursor of Mo, Ru or Hf, on a native oxide, or for any precursor on a layer.", "In r²SCAN+rVV10, 39 bound states moved by 0.02 eV on average (1% of the binding), and by 0.2 eV at most. The tops of 34 fastest reactions moved by 0.11 eV (11% of the barrier): four were lower by 0.1 to 0.5 eV, and three were higher, the worst by 0.8 and 1.2 eV. Once a slower reaction's top fell by 0.5 eV, which made it the fastest. Both searches share their potentials and their rules for sites, so they can miss the same path.", "Outside the rates, energies are electronic ones, extrapolated to no smearing, with no zero-point, thermal or entropy terms and no spin–orbit coupling. They hold for this slab and coverage, and the slab's size wasn't varied for this case.", "The face is one ideal slab, without steps, defects or impurities other than any that its description names, and it carries one such molecule in each cell.", "These are calculated steps on ideal slabs, and no forecast of whether or where a film grows, even where the methods agree. A rule that we built on such steps called 22 of 50 published cases of selective deposition rightly (44%), where always saying “no selectivity” gets 25."], "doubts": ["This is one patch of 1.5 nm² of one glass, whose sites differ from each other and from other patches'. All of its W is W(VI), where a real native oxide has lower oxides and the metal beneath it, which can take or give electrons.", "The loss of its triene wasn't among the sorts that were searched, and might be faster than any that is given.", "Some of these results are doubtful; see the notes after them."], "binding": {"value": {"quantity": "adsorption energy, which is negative where it binds. With its sign turned it's the barrier to desorption, if none lies in the way of adsorption", "eV": {"r²SCAN+rVV10": -0.95, "HSE06-D3(BJ)": -0.84, "optB88-vdW": -1.05, "rev-vdW-DF2": -0.8, "r²SCAN+rVV10 on a finer k-mesh": -0.96}, "agreement": "The slab's 4 methods with dispersion agree on the sign, and span 0.25 eV, or 26% of r²SCAN+rVV10's value."}, "relaxed_poses_above_the_lowest_in_r²SCAN+rVV10_eV": "0.00, 0.04, 0.10, 0.11, 0.20, 0.21, 0.68. These are the relaxations' own energies, before any search for a lower magnetic state.", "held_by": "1 hydrogen bond between its O and the face's H", "shortest_distances_Å": {"its O to the face's H": 1.8}, "states": {"the surface alone": {"bonded_neighbours_Å": {"H98": "O97 0.96", "H104": "O103 0.98"}, "bader_charges_e": {"H98": 0.62, "H104": 0.65}, "gap_eV": {"r²SCAN+rVV10": 2.83, "HSE06-D3(BJ)": 3.83}, "band_edges_from_the_vacuum_eV": {"r²SCAN+rVV10": {"highest_filled": -8.19, "lowest_empty": -5.36}, "HSE06-D3(BJ)": {"highest_filled": -8.97, "lowest_empty": -5.14}}, "dipole_e_Å": 0.36}, "the free molecule": {"bonded_neighbours_Å": {"Mo106": "9 C at 1.97 to 2.45", "O123": "C122 1.15", "O125": "C124 1.15"}, "bader_charges_e": {"Mo106": 1.34, "O123": -1.2, "O125": -1.2}, "homo_lumo_gap_eV": {"r²SCAN+rVV10": 2.43, "HSE06-D3(BJ)": 3.2}}, "the bound molecule": {"bonded_neighbours_Å": {"H98": "O97 0.97", "H104": "O103 0.97", "Mo106": "9 C at 1.95 to 2.46", "O123": "C122 1.16", "O125": "C124 1.16"}, "bader_charges_e": {"H98": 0.66, "H104": 0.63, "Mo106": 1.36, "O123": -1.22, "O125": -1.24, "sum over the atoms from the gas": 0.04}, "gap_eV": {"r²SCAN+rVV10": 0.52, "HSE06-D3(BJ)": 1.1}, "dipole_e_Å": 0.85}}, "vibrations": {"method": "r²SCAN+rVV10, harmonic, with imaginary wavenumbers written as negative", "moving_atoms": "C10H9MoO3", "zero_point_energy_less_the_reactants_eV": 0.03, "wavenumbers_per_cm": [3492, 3194, 3174, 3167, 3165, 3144, 3142, 3093, 2985, 2023, 1963, 1903, 1566, 1547, 1494, 1470, 1461, 1429, 1381, 1333, 1255, 1254, 1229, 1203, 1093, 1016, 1009, 986, 970, 946, 935, 898, 890, 852, 819, 806, 791, 710, 633, 609, 601, 570, 562, 515, 506, 504, 484, 466, 455, 446, 432, 425, 373, 289, 248, 242, 165, 117, 111, 105, 92, 73, 70, 53, 48, 45, 36, 29, 13]}, "positions_Å": "O97 0.57 13.11 16.21; H98 1.00 12.40 16.70; O103 1.31 4.69 15.99; H104 0.73 5.32 16.44; Mo106 2.68 8.80 19.57; C107 4.54 8.48 21.88; C108 3.63 7.40 21.35; C109 3.78 6.79 20.12; C110 4.43 7.34 18.97; C111 4.90 8.64 18.77; C112 4.82 9.75 19.68; C113 4.45 9.71 21.01; H114 4.23 8.74 22.89; H115 5.58 8.12 21.95; H116 2.97 6.91 22.06; H117 3.25 5.86 19.95; H118 4.46 6.70 18.10; H119 5.26 8.86 17.77; H120 4.97 10.73 19.23; H121 4.30 10.66 21.50; C122 1.30 7.74 18.66; O123 0.52 7.10 18.08; C124 2.14 10.29 18.43; O125 1.82 11.20 17.77; C126 1.36 9.42 20.92; O127 0.64 9.77 21.75"}, "notes_on_the_binding": ["HSE06-D3(BJ)'s values are less sure, since the program warned of the surface alone and the bound molecule (dispersion reference change)."], "reactions": [{"sort": "addition of the face's O–H to its cht ligand and its Mo", "equation": "O–H* + Mo(cht)(CO)₃ → O–Mo(CO)₃(cht·H)*", "reacting_bonds": {"where_the_path's_search_began": "at an OH bonded to one W, with that group's own hydrogen", "bonds_to_form": ["H102–C113", "Mo106–O56"], "bonds_to_break": ["O56–H102"], "bonds_free_to_break_or_stay": ["Mo106–C113"]}, "outcome": "One saddle was found on the path. Another proposed path has a saddle 0.10 eV lower in r²SCAN+rVV10, but was passed over, as its product was poorer or its other stages higher or not found. DFT relaxed another start to a lower form of the product than the path's end, and that gives the reaction energy. No way to it was joined.", "doubts": ["Some of these results are doubtful; see the notes after them."], "values": [{"quantity": "barrier, from the bound molecule to the highest saddle", "eV": {"r²SCAN+rVV10": 0.99, "HSE06-D3(BJ)": 0.77, "optB88-vdW": 0.98, "rev-vdW-DF2": 0.96, "r²SCAN+rVV10 on a finer k-mesh": 1.0}, "agreement": "The slab's 4 methods with dispersion span 0.22 eV, or 22% of r²SCAN+rVV10's value."}, {"quantity": "energy of the highest saddle, from the reactants apart", "eV": {"r²SCAN+rVV10": 0.04, "HSE06-D3(BJ)": -0.07, "optB88-vdW": -0.07, "rev-vdW-DF2": 0.16, "r²SCAN+rVV10 on a finer k-mesh": 0.04}, "agreement": "The slab's 4 methods with dispersion disagree on the sign, and span 0.23 eV, about a value near zero."}, {"quantity": "reaction energy with all the products on the surface, from the reactants apart", "eV": {"r²SCAN+rVV10": -1.44, "HSE06-D3(BJ)": -1.55, "optB88-vdW": -1.53, "rev-vdW-DF2": -1.19, "r²SCAN+rVV10 on a finer k-mesh": -1.43}, "agreement": "The slab's 4 methods with dispersion agree on the sign, and span 0.36 eV, or 25% of r²SCAN+rVV10's value."}], "notes": ["HSE06-D3(BJ)'s values are less sure, since the program warned of the surface before the step, the path's start, the saddle, the path's end and the products together on the surface (dispersion reference change)."], "states": [{"state": "the path's start", "is": "a minimum", "energy_eV": -0.79, "lengths_Å": {"H102–C113": 2.63, "Mo106–O56": 3.63, "O56–H102": 0.97, "Mo106–C113": 2.46}, "bonded_neighbours_Å": {"O56": "H102 0.97, W73 1.87", "H102": "O56 0.97", "Mo106": "9 C at 1.95 to 2.48", "C113": "H121 1.08, C112 1.38, C107 1.51, Mo106 2.46"}, "bader_charges_e": {"O56": -1.12, "H102": 0.6, "Mo106": 1.33, "C113": -0.13, "sum over the atoms from the gas": 0.06}, "gap_eV": {"r²SCAN+rVV10": 1.13, "HSE06-D3(BJ)": 1.76}, "dipole_e_Å": 1.42}, {"state": "the saddle", "is": "a saddle", "energy_eV": 0.04, "lengths_Å": {"H102–C113": 1.4, "Mo106–O56": 3.15, "O56–H102": 1.28, "Mo106–C113": 2.46}, "angles_deg": {"O56–H102–C113": 161, "Mo106–C113–H102": 68, "H102–O56–Mo106": 41, "C113–Mo106–O56": 55}, "imaginary_wavenumber_per_cm": 1310, "bonded_neighbours_Å": {"O56": "W73 1.78", "H102": "C113 1.40", "Mo106": "9 C at 1.96 to 2.46", "C113": "H121 1.09, H102 1.40, C112 1.44, C107 1.52, Mo106 2.46"}, "bader_charges_e": {"O56": -1.03, "H102": 0.42, "Mo106": 1.41, "C113": -0.25, "sum over the atoms from the gas": 0.37}, "gap_eV": {"r²SCAN+rVV10": 1.88, "HSE06-D3(BJ)": 2.57}, "dipole_e_Å": 1.79}, {"state": "the path's end", "is": "a minimum", "energy_eV": -1.13, "lengths_Å": {"H102–C113": 1.09, "Mo106–O56": 2.21, "O56–H102": 2.32, "Mo106–C113": 3.09}, "bonded_neighbours_Å": {"O56": "W73 1.79, Mo106 2.21", "H102": "C113 1.09", "Mo106": "8 C at 1.96 to 2.50, O56 2.21", "C113": "H102 1.09, H121 1.10, C112 1.49, C107 1.52"}, "bader_charges_e": {"O56": -1.03, "H102": 0.05, "Mo106": 1.57, "C113": 0.07, "sum over the atoms from the gas": 0.78}, "gap_eV": {"r²SCAN+rVV10": 2.0, "HSE06-D3(BJ)": 2.66}, "dipole_e_Å": 1.66}, {"state": "the products together on the surface", "bonded_neighbours_Å": {"O56": "W73 1.78, Mo106 2.19", "H102": "C113 1.09", "Mo106": "8 C at 1.96 to 2.55, O56 2.19", "C113": "H102 1.09, H121 1.09, C112 1.51, C107 1.52"}, "bader_charges_e": {"O56": -1.03, "H102": 0.04, "Mo106": 1.56, "C113": 0.07}, "gap_eV": {"r²SCAN+rVV10": 1.74, "HSE06-D3(BJ)": 2.41}, "dipole_e_Å": 1.36}], "vibrations_at_its_top": {"method": "r²SCAN+rVV10, harmonic, with imaginary wavenumbers written as negative", "moving_atoms": "C10H9MoO4", "zero_point_energy_less_the_reactants_eV": -0.11, "wavenumbers_per_cm": [3174, 3164, 3160, 3145, 3144, 3105, 3075, 2990, 2088, 2034, 1999, 1551, 1516, 1484, 1468, 1452, 1417, 1372, 1342, 1275, 1261, 1252, 1238, 1171, 1156, 1100, 1025, 1005, 990, 957, 946, 931, 908, 887, 873, 847, 824, 808, 689, 610, 601, 586, 523, 508, 508, 490, 470, 445, 440, 424, 423, 394, 377, 331, 301, 260, 250, 246, 205, 147, 114, 109, 98, 90, 89, 80, 61, 48, 40, 23, 18, -1310]}, "positions_Å": {"the saddle": "O56 10.04 3.61 16.57; W73 10.12 3.69 14.80; H102 9.74 3.47 17.81; Mo106 10.86 4.76 19.39; C107 9.63 2.13 19.87; C108 10.89 2.64 20.53; C109 10.95 3.66 21.45; C110 10.06 4.78 21.53; C111 8.94 5.08 20.72; C112 8.54 4.44 19.54; C113 9.01 3.20 18.98; H114 9.89 1.28 19.24; H115 8.91 1.79 20.63; H116 11.75 1.99 20.46; H117 11.85 3.75 22.05; H118 10.30 5.51 22.29; H119 8.46 6.03 20.93; H120 7.82 4.97 18.93; H121 8.29 2.80 18.27; C122 12.17 6.09 20.00; O123 12.93 6.90 20.33; C124 10.49 6.12 17.94; O125 10.33 6.89 17.12; C126 12.43 3.97 18.41; O127 13.35 3.50 17.94", "the products together on the surface": "O56 10.11 3.86 16.63; W73 10.14 3.73 14.86; H102 8.17 6.99 17.57; Mo106 10.64 3.97 18.75; C107 10.30 6.79 17.50; C108 11.47 6.23 18.23; C109 11.63 5.96 19.58; C110 10.65 5.46 20.50; C111 9.27 5.21 20.22; C112 8.66 5.54 19.04; C113 8.99 6.80 18.26; H114 10.16 6.26 16.56; H115 10.57 7.82 17.21; H116 12.41 6.31 17.68; H117 12.65 5.88 19.94; H118 11.01 5.21 21.49; H119 8.75 4.58 20.94; H120 7.69 5.10 18.84; H121 9.00 7.63 18.98; C122 11.30 2.92 20.28; O123 11.69 2.25 21.12; C124 9.46 2.34 18.70; O125 8.77 1.43 18.71; C126 12.45 3.35 18.17; O127 13.56 3.11 17.99"}, "notes_on_the_results": {"doubts": ["Another proposed path, which might be lower, came to nothing in DFT. The path has a hump, at which no saddle was found."]}}, {"sort": "loss of its CO to the gas", "equation": "Mo(cht)(CO)₃ → Mo(cht)(CO)₂* + CO", "outcome": "All the structures that it had calculated, on any proposed path, were then linked to their near neighbours. The top that is given is the highest structure on the lowest such chain from the whole molecule to a product of this sort, perhaps at another site. That product is the one given on the surface. Any doubts or notes on a saddle or a path are the first search's. The by-product was then taken away and the rest relaxed by DFT, with no saddle for its leaving searched for.", "doubts": ["Its top is the highest structure on the lowest way through all that DFT's search calculated, and may be no true saddle.", "Some of these results are doubtful; see the notes after them."], "values": [{"quantity": "barrier, from the bound molecule to the approximate top", "eV": {"r²SCAN+rVV10": 1.46, "HSE06-D3(BJ)": 1.68, "optB88-vdW": 1.33, "rev-vdW-DF2": 1.42, "r²SCAN+rVV10 on a finer k-mesh": 1.47}, "agreement": "The slab's 4 methods with dispersion span 0.35 eV, or 24% of r²SCAN+rVV10's value."}, {"quantity": "energy of the approximate top, from the reactants apart", "eV": {"r²SCAN+rVV10": 0.51, "HSE06-D3(BJ)": 0.85, "optB88-vdW": 0.29, "rev-vdW-DF2": 0.62, "r²SCAN+rVV10 on a finer k-mesh": 0.51}, "agreement": "The slab's 4 methods with dispersion agree on the sign, and span 0.56 eV, or 110% of r²SCAN+rVV10's value."}, {"quantity": "reaction energy with all the products on the surface, from the reactants apart", "eV": {"r²SCAN+rVV10": 0.33, "HSE06-D3(BJ)": 0.57, "optB88-vdW": 0.12, "rev-vdW-DF2": 0.48, "r²SCAN+rVV10 on a finer k-mesh": 0.33}, "agreement": "The slab's 4 methods with dispersion agree on the sign, and span 0.45 eV, or 136% of r²SCAN+rVV10's value."}, {"quantity": "reaction energy with the by-product in the gas, from the reactants apart", "eV": {"r²SCAN+rVV10": 0.52, "HSE06-D3(BJ)": 0.76, "optB88-vdW": 0.32, "rev-vdW-DF2": 0.6, "r²SCAN+rVV10 on a finer k-mesh": 0.51}, "agreement": "The slab's 4 methods with dispersion agree on the sign, and span 0.44 eV, or 85% of r²SCAN+rVV10's value."}, {"quantity": "desorption energy of the by-product, which includes the surface's relaxation afterwards, with no barrier searched for", "eV": {"r²SCAN+rVV10": 0.19, "HSE06-D3(BJ)": 0.19, "optB88-vdW": 0.2, "rev-vdW-DF2": 0.12, "r²SCAN+rVV10 on a finer k-mesh": 0.19}, "agreement": "The slab's 4 methods with dispersion agree on the sign, and span 0.08 eV, or 42% of r²SCAN+rVV10's value."}], "notes": ["HSE06-D3(BJ)'s values are less sure, since the program warned of the surface before the step, the path's start, the saddle, the path's end, the surface after the step, the approximate top, the products together on the surface and the product without its by-product (dispersion reference change, gap may close)."], "states": [{"state": "the approximate top", "lengths_Å": {"Mo106–O74": 2.19, "Mo106–C122": 2.61}, "bonded_neighbours_Å": {"O74": "W29 1.73, Mo106 2.19", "Mo106": "9 C at 1.95 to 2.61, O74 2.19", "C122": "O123 1.14, Mo106 2.61"}, "bader_charges_e": {"O74": -1.0, "Mo106": 1.48, "C122": 1.08}, "moments_muB": {"cell": 0.0, "Mo106": 0.16}, "gap_eV": {"r²SCAN+rVV10": 0.04, "HSE06-D3(BJ)": 0.05}, "dipole_e_Å": 0.86}, {"state": "the products together on the surface", "bonded_neighbours_Å": {"O74": "W29 1.74, Mo106 2.12", "Mo106": "8 C at 1.97 to 2.47, O74 2.12", "C122": "O123 1.13"}, "bader_charges_e": {"O74": -1.01, "Mo106": 1.5, "C122": 1.21}, "moments_muB": {"cell": 0.0, "Mo106": -0.37}, "gap_eV": {"r²SCAN+rVV10": 0.03, "HSE06-D3(BJ)": 0.08}, "dipole_e_Å": 0.89}, {"state": "the product without its by-product", "bonded_neighbours_Å": {"O74": "W29 1.74, Mo106 2.11", "Mo106": "8 C at 1.97 to 2.48, O74 2.11"}, "bader_charges_e": {"O74": -1.02, "Mo106": 1.5}, "moments_muB": {"cell": 0.0, "Mo106": -0.39}, "gap_eV": {"r²SCAN+rVV10": 0.03, "HSE06-D3(BJ)": 0.09}, "dipole_e_Å": 0.92}], "notes_on_the_results": {"doubts": ["A lower electronic state turned up at the path's end, and was relaxed there. The path itself was followed in a higher one.", "The single point of the saddle has a force of 0.20 eV/Å, where the run that made its structure had 0.02. That run had no spin, and the single point has moments.", "The relaxation of the products together on the surface ran out of steps, with a largest force of 0.08 eV/Å."]}}, {"sort": "scission of one of its C–H bonds", "equation": "Mo(cht)(CO)₃ → C₁₀H₇MoO₃* + H*, by C–H scission", "outcome": "DFT joined no sound path from the reactants to the product. A proposed top converged to a saddle, which wasn't followed down.", "doubts": ["Some of these results are doubtful; see the notes after them."], "values": [{"quantity": "barrier, from the bound molecule to the highest saddle", "eV": {"r²SCAN+rVV10": 2.17, "HSE06-D3(BJ)": 2.02, "optB88-vdW": 2.19, "rev-vdW-DF2": 2.11, "r²SCAN+rVV10 on a finer k-mesh": 2.18}, "agreement": "The slab's 4 methods with dispersion span 0.17 eV, or 8% of r²SCAN+rVV10's value."}, {"quantity": "energy of the highest saddle, from the reactants apart", "eV": {"r²SCAN+rVV10": 1.21, "HSE06-D3(BJ)": 1.18, "optB88-vdW": 1.14, "rev-vdW-DF2": 1.31, "r²SCAN+rVV10 on a finer k-mesh": 1.22}, "agreement": "The slab's 4 methods with dispersion agree on the sign, and span 0.17 eV, or 14% of r²SCAN+rVV10's value."}, {"quantity": "reaction energy with all the products on the surface, from the reactants apart", "eV": {"r²SCAN+rVV10": 0.32, "HSE06-D3(BJ)": 0.19, "optB88-vdW": 0.18, "rev-vdW-DF2": 0.34, "r²SCAN+rVV10 on a finer k-mesh": 0.35}, "agreement": "The slab's 4 methods with dispersion agree on the sign, and span 0.16 eV, or 50% of r²SCAN+rVV10's value."}], "notes": ["HSE06-D3(BJ)'s values are less sure, since the program warned of the surface before the step, the surface after the step and the saddle (dispersion reference change)."], "states": [{"state": "the saddle", "lengths_Å": {"H116–O18": 1.25, "C108–W29": 2.21, "C108–H116": 1.4, "O18–W29": 2.19}, "imaginary_wavenumber_per_cm": 1252, "bonded_neighbours_Å": {"O18": "H116 1.25, W17 1.93, W29 2.19", "W29": "O74 1.71, O63 1.78, O26 1.83, O18 2.19, C108 2.21", "C108": "H116 1.40, C109 1.42, C107 1.52, W29 2.21, Mo106 2.45", "H116": "O18 1.25, C108 1.40"}, "bader_charges_e": {"O18": -1.17, "W29": 2.84, "C108": -0.55, "H116": 0.42}, "gap_eV": {"r²SCAN+rVV10": 1.45, "HSE06-D3(BJ)": 2.15}, "dipole_e_Å": 1.3}, {"state": "the surface after the step", "is": "a minimum", "energy_eV": 0.32, "lengths_Å": {"H118–O12": 0.98, "C110–O52": 1.35, "C110–H118": 3.61}, "bonded_neighbours_Å": {"O12": "H118 0.98, W45 2.03, W25 2.10", "O52": "C110 1.35, W45 1.93", "C110": "O52 1.35, C111 1.41, C109 1.44, Mo106 2.39", "H118": "O12 0.98"}, "bader_charges_e": {"O12": -1.25, "O52": -1.18, "C110": 0.51, "H118": 0.66, "sum over the atoms from the gas": 1.34}, "moments_muB": {"cell": 0.0, "W41": 0.31, "W33": -0.2, "W81": -0.15, "W69": -0.13}, "gap_eV": {"r²SCAN+rVV10": 0.25, "HSE06-D3(BJ)": 0.52}, "band_edges_from_the_vacuum_eV": {"r²SCAN+rVV10": {"highest_filled": -5.11, "lowest_empty": -4.86}, "HSE06-D3(BJ)": {"highest_filled": -5.28, "lowest_empty": -4.75}}, "dipole_e_Å": 0.71, "other_bonds_since_the_reactants": "O56–H101 formed, and O100–H101 parted"}], "notes_on_the_results": {"doubts": ["Its saddle is DFT's version of a proposed path's top, and wasn't joined to the reactants and the product, so a higher one may lie on the way.", "By the surface after the step, O100–H101 parted too. The energies include that."]}}], "rates": {"about": "Rates are by transition-state theory, from each named method's energies on r²SCAN+rVV10's structures, with a value for each temperature. The spread is the range of the methods' logarithms. rev-vdW-DF2 and optB88-vdW are close kin, so their agreement shows little. Gases are ideal, with their translation, rigid rotation, symmetry number and spin. Calculated vibrations are r²SCAN+rVV10's harmonic ones, of the whole molecule and of the surface's light atoms that it engages. A small imaginary one counts as real, and any under 50 cm⁻¹ is raised to that. Estimated vibrations come from a rule of ours, which turns a gas's rigid motions into soft vibrations and is fitted to calculated ones, so their prefactors are only typical ones. On 919 calculated states, most of them outside that fit, it misses the free energy's thermal part by 12% on average (about 13-fold in a rate at 280 °C), and by far more with bulky ligands, so it's shifted to match a like calculated state where there is one. Every site is taken to cover 0.2 nm², to match the calculated one, to ignore its neighbours and to trap each molecule that strikes it while it's empty. Desorption follows from that by detailed balance. “At once” marks a constant over kT/h, about 10¹³ s⁻¹, where this theory fails and no spread is given. A reaction's rate is how fast an unreacted site is converted for good, if that were its only reaction. A product can fall back until its by-product leaves, or until a further step uses it up, which is assumed to take a second. Only the time that a site spends unreacted is counted, so a rate can exceed that step's. The rate includes the wait for a molecule, so it can't exceed the collisions, and methods that all reach that limit may still differ on the barrier. Tunnelling, other conformers and a weakly bound molecule's free gliding are left out, so the spread isn't the whole error. These are single steps on an ideal face, and not rates of growth.", "celsius": [150, 250, 350, 450], "gas_pressure_Pa": 10, "log10_collisions_with_a_site_per_second": [4.2, 4.1, 4.1, 4.1], "the_whole_molecule": {"vibrations": "calculated", "entropy_of_adsorption_J_per_mol_K_at_250_C_and_1_bar": -197, "desorption": {"log10_prefactor_per_second_at_250_C": 18.2, "arrhenius_activation_energy_eV_at_250_C": {"r²SCAN+rVV10": 0.84, "rev-vdW-DF2": 0.69, "optB88-vdW": 0.93, "HSE06-D3(BJ)": 0.73}, "log10_rate_constant_per_second": {"r²SCAN+rVV10": [8.2, 10.1, 11.4, 12.3], "rev-vdW-DF2": [10.0, 11.6, 12.6, "at once"], "optB88-vdW": [7.1, 9.2, 10.6, 11.7], "HSE06-D3(BJ)": [9.6, 11.2, 12.3, 13.1], "spread": [2.9, 2.4, 2.0, null]}}, "log10_share_of_sites_taken_if_it_did_not_react": {"r²SCAN+rVV10": [-4.0, -6.0, -7.3, -8.2], "rev-vdW-DF2": [-5.8, -7.4, -8.5, -9.3], "optB88-vdW": [-2.9, -5.1, -6.5, -7.6], "HSE06-D3(BJ)": [-5.4, -7.1, -8.2, -9.0], "spread": [2.9, 2.3, 2.0, 1.7]}}, "reactions": [{"equation": "O–H* + Mo(cht)(CO)₃ → O–Mo(CO)₃(cht·H)*", "note": "By r²SCAN+rVV10 at 250 °C its product mostly falls back, so its rate rests on the assumed further step, and would be higher if that is quicker.", "vibrations": "calculated", "over_its_transition_state_from_the_bound_molecule": {"log10_prefactor_per_second_at_250_C": 12.6, "arrhenius_activation_energy_eV_at_250_C": {"r²SCAN+rVV10": 0.88, "rev-vdW-DF2": 0.85, "optB88-vdW": 0.86, "HSE06-D3(BJ)": 0.65}, "log10_rate_constant_per_second": {"r²SCAN+rVV10": [2.1, 4.1, 5.5, 6.5], "rev-vdW-DF2": [2.5, 4.4, 5.7, 6.7], "optB88-vdW": [2.3, 4.3, 5.6, 6.6], "HSE06-D3(BJ)": [4.8, 6.3, 7.3, 8.1], "spread": [2.7, 2.2, 1.8, 1.6]}}, "log10_reverse_rate_constant_per_second": {"r²SCAN+rVV10": [-2.2, 0.8, 2.8, 4.3], "rev-vdW-DF2": [-0.7, 2.0, 3.9, 5.2], "optB88-vdW": [-2.1, 0.9, 2.9, 4.4], "HSE06-D3(BJ)": [-2.3, 0.7, 2.8, 4.3], "spread": [1.6, 1.3, 1.1, 0.9]}, "log10_rate_of_first_reaching_its_product_per_site_per_second": {"r²SCAN+rVV10": [-1.9, -1.9, -1.8, -1.8], "rev-vdW-DF2": [-3.3, -3.0, -2.8, -2.6], "optB88-vdW": [-0.6, -0.8, -0.9, -1.0], "HSE06-D3(BJ)": [-0.5, -0.8, -0.9, -1.0], "spread": [2.8, 2.2, 1.9, 1.6]}, "log10_rate_per_site_per_second_if_it_were_the_only_reaction": {"r²SCAN+rVV10": [-1.9, -2.7, -4.6, -6.1], "rev-vdW-DF2": [-3.4, -5.0, -6.6, -7.8], "optB88-vdW": [-0.6, -1.7, -3.9, -5.4], "HSE06-D3(BJ)": [-0.5, -1.6, -3.7, -5.3], "spread": [2.9, 3.4, 2.9, 2.5]}}, {"equation": "Mo(cht)(CO)₃ → Mo(cht)(CO)₂* + CO", "note": "An approximate top stands in for its transition state, so its rate is rough.", "vibrations": "calculated", "over_its_transition_state_from_the_bound_molecule": {"log10_prefactor_per_second_at_250_C": 13.6, "arrhenius_activation_energy_eV_at_250_C": {"r²SCAN+rVV10": 1.44, "rev-vdW-DF2": 1.4, "optB88-vdW": 1.31, "HSE06-D3(BJ)": 1.66}, "log10_rate_constant_per_second": {"r²SCAN+rVV10": [-3.6, -0.3, 1.9, 3.5], "rev-vdW-DF2": [-3.1, 0.1, 2.2, 3.8], "optB88-vdW": [-2.0, 1.0, 3.0, 4.5], "HSE06-D3(BJ)": [-6.2, -2.4, 0.1, 2.0], "spread": [4.2, 3.4, 2.9, 2.5]}}, "log10_reverse_rate_constant_per_second": {"r²SCAN+rVV10": [9.5, 9.9, 10.1, 10.3], "rev-vdW-DF2": [9.9, 10.2, 10.4, 10.5], "optB88-vdW": [9.6, 10.0, 10.2, 10.4], "HSE06-D3(BJ)": [8.3, 8.9, 9.3, 9.6], "spread": [1.6, 1.3, 1.1, 0.9]}, "desorption_of_its_by_product": "at once", "log10_chance_that_a_colliding_molecule_reacts_before_it_leaves": {"r²SCAN+rVV10": [-11.7, -10.4, -9.5, -8.8], "rev-vdW-DF2": [-13.1, -11.5, -10.4, -9.5], "optB88-vdW": [-9.1, -8.3, -7.7, -7.2], "HSE06-D3(BJ)": [-15.8, -13.7, -12.2, -11.1], "spread": [6.7, 5.4, 4.5, 3.9]}, "log10_rate_per_site_per_second_if_it_were_the_only_reaction": {"r²SCAN+rVV10": [-7.6, -6.3, -5.4, -4.7], "rev-vdW-DF2": [-8.9, -7.4, -6.3, -5.5], "optB88-vdW": [-4.9, -4.1, -3.6, -3.1], "HSE06-D3(BJ)": [-11.6, -9.5, -8.1, -7.0], "spread": [6.7, 5.4, 4.5, 3.9]}}, {"equation": "Mo(cht)(CO)₃ → C₁₀H₇MoO₃* + H*, by C–H scission", "note": "By r²SCAN+rVV10 at 150 °C its product mostly falls back, so its rate rests on the assumed further step, and would be higher if that is quicker.", "vibrations": "calculated and estimated", "over_its_transition_state_from_the_bound_molecule": {"log10_prefactor_per_second_at_250_C": 12.6, "log10_rate_constant_per_second": {"r²SCAN+rVV10": [-11.9, -7.2, -4.0, -1.7], "rev-vdW-DF2": [-11.1, -6.6, -3.5, -1.3], "optB88-vdW": [-12.1, -7.4, -4.2, -1.9], "HSE06-D3(BJ)": [-10.1, -5.7, -2.8, -0.7], "spread": [2.0, 1.7, 1.4, 1.2]}}, "log10_rate_per_site_per_second_if_it_were_the_only_reaction": {"rev-vdW-DF2": [-21.1, -20.0, -19.3, -18.8], "optB88-vdW": [-18.5, -18.0, -17.6], "HSE06-D3(BJ)": [-19.3, -18.1, -17.7]}}]}, "notes_on_the_results": {"doubts": ["D3's coefficients for W switch near these structures, by a step of about 0.13 eV for each such atom, so HSE06-D3(BJ)'s values are less sure."]}, "run_times": ["placing of the adsorbate's starts, by geometry alone: 7 s on 4 vCPUs (Intel Xeon).", "relaxations with a learned potential, and not DFT, 2 runs (127 atoms): 3 to 50 s each on one shared H100.", "anneals by molecular dynamics, and relaxations with a learned potential, and not DFT, 4 runs (125 to 127 atoms): 28 to 61 s each on one shared H100.", "search for poses with the learned potential PET-MAD-S 1.6.0 and D3 (127 atoms): 1,379 s on 16 vCPUs (AMD EPYC).", "r²SCAN+rVV10 relaxation, with the learned potential PET-MAD choosing the steps, 24 runs (105 to 127 atoms): 43 to 3,822 s each on 16 vCPUs (AMD EPYC, Intel Xeon).", "r²SCAN+rVV10 single point, with a search for lower electronic states, 36 runs (105 to 127 atoms): 87 to 1,381 s each on 16 vCPUs (AMD EPYC, Intel Xeon).", "r²SCAN+rVV10 relaxation of a molecule in the DFT code, with the learned potential PET-MAD choosing the steps (22 atoms): 38 s on 16 vCPUs (AMD EPYC).", "r²SCAN+rVV10 single point of a molecule in the DFT code, with a search for lower electronic states, 2 runs (22 atoms): 74 to 77 s each on 16 vCPUs (AMD EPYC, Intel Xeon).", "search for the step's paths with the learned potential PET-MAD and D3(BJ), 3 runs (127 atoms): 3,191 to 4,181 s each on 32 vCPUs (AMD EPYC, Intel Xeon).", "first guesses at the step's saddles with the learned potential PET-MAD and D3(BJ), 3 runs (127 atoms): 392 to 435 s each on 16 vCPUs (AMD EPYC, Intel Xeon).", "searches for saddles and their ends with a learned potential, and not DFT, 9 runs (127 atoms): 16 to 305 s each on one shared H100.", "turning groups about their bonds, with no energies, 3 runs: 3 to 5 s each on 4 vCPUs (Intel Xeon).", "checks of the proposed structures with the learned potential PET-MAD and D3(BJ), 3 runs (127 atoms): 386 to 709 s each on 8 vCPUs (AMD EPYC).", "r²SCAN+rVV10 search for saddles and their ends in the DFT code, with the learned potential PET-MAD choosing the steps, 4 runs (127 atoms): 10,910 to 28,781 s each on 32 vCPUs (Intel Xeon).", "rev-vdW-DF2 single point, with a search for lower electronic states, 10 runs (105 to 127 atoms): 56 to 402 s each on 16 vCPUs (AMD EPYC, Intel Xeon).", "optB88-vdW single point, with a search for lower electronic states, 10 runs (105 to 127 atoms): 71 to 434 s each on 16 vCPUs (AMD EPYC, Intel Xeon).", "HSE06-D3(BJ) single point, with a search for lower electronic states, 9 runs (125 to 127 atoms): 413 to 2,934 s each on 16 vCPUs (AMD EPYC, Intel Xeon).", "ωB97M-V single point, with a search for lower electronic states, 3 runs (127 atoms): 1,773 to 5,214 s each on 16 vCPUs (AMD EPYC, Intel Xeon).", "rev-vdW-DF2 single point of a molecule in the DFT code, with a search for lower electronic states (22 atoms): 23 s on 16 vCPUs (AMD EPYC).", "optB88-vdW single point of a molecule in the DFT code, with a search for lower electronic states (22 atoms): 21 s on 16 vCPUs (AMD EPYC).", "HSE06-D3(BJ) single point of a molecule in the DFT code, with a search for lower electronic states (22 atoms): 9 s on one H200.", "HSE06-D3(BJ) single point, with a search for lower electronic states (105 atoms): 19 s on one H200.", "rev-vdW-DF2 single points on 3 structures in the DFT code, with a search for lower electronic states (127 atoms): 505 s on 16 vCPUs (Intel Xeon).", "optB88-vdW single points on 3 structures in the DFT code, with a search for lower electronic states (127 atoms): 167 s on 16 vCPUs (AMD EPYC).", "HSE06-D3(BJ) single points on 3 structures in the DFT code, with a search for lower electronic states (127 atoms): 3,390 s on 16 vCPUs (Intel Xeon).", "r²SCAN+rVV10 single points on 3 structures in the DFT code, with a search for lower electronic states (127 atoms): 1,670 s on 16 vCPUs (AMD EPYC).", "r²SCAN+rVV10 relaxation of a molecule in the DFT code, with the learned potential PET-MAD choosing the steps (2 atoms): 22 s on 8 vCPUs (Intel Xeon).", "r²SCAN+rVV10 single point of a molecule in the DFT code, with a search for lower electronic states, 2 runs (2 atoms): 23 to 29 s each on 8 vCPUs (Intel Xeon).", "rev-vdW-DF2 single point of a molecule in the DFT code, with a search for lower electronic states (2 atoms): 27 s on 8 vCPUs (Intel Xeon).", "optB88-vdW single point of a molecule in the DFT code, with a search for lower electronic states (2 atoms): 24 s on 8 vCPUs (Intel Xeon).", "HSE06-D3(BJ) single point of a molecule in the DFT code, with a search for lower electronic states (2 atoms): 26 s on 8 vCPUs (Intel Xeon).", "rev-vdW-DF2 single points on 4 structures in the DFT code, with a search for lower electronic states (127 atoms): 1,021 s on 16 vCPUs (Intel Xeon).", "optB88-vdW single points on 4 structures in the DFT code, with a search for lower electronic states (127 atoms): 566 s on 16 vCPUs (Intel Xeon).", "HSE06-D3(BJ) single points on 4 structures in the DFT code, with a search for lower electronic states (127 atoms): 2,567 s on 16 vCPUs (AMD EPYC).", "r²SCAN+rVV10 single points on 4 structures in the DFT code, with a search for lower electronic states (127 atoms): 2,692 s on 16 vCPUs (AMD EPYC).", "search for the lowest product with the learned potential PET-MAD and D3(BJ) (127 atoms): 936 s on 16 vCPUs (AMD EPYC).", "r²SCAN+rVV10 search near a path's top in the DFT code, with the learned potential PET-MAD choosing the steps, 2 runs (127 atoms): 776 to 1,788 s each on 16 vCPUs (Intel Xeon).", "r²SCAN+rVV10 force constants by finite differences in the DFT code, 37 runs (22 to 127 atoms): 112 to 5,369 s each on 16 vCPUs (AMD EPYC, Intel Xeon).", "r²SCAN+rVV10 force constants by finite differences in the DFT code (2 atoms): 97 s on 8 vCPUs (Intel Xeon)."]}